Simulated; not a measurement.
{"step": "AlI2* → AlI* + I*", "face": "Al₃Sc(111)", "about": "Part of a network of reactions for the thermal atomic layer deposition of Al3Sc on itself. The slab was cut from the crystal at rev-vdW-DF2's lattice (a = 4.094 Å), and is 7.3 Å thick, with its lowest 50% of atoms held and Al and Sc outermost. In rev-vdW-DF2 it had the lowest surface energy of 9 endings of 5 low-index faces that aren't polar, each in its smallest cell, at chemical potentials midway between those of the film's equilibria with its two neighbouring solids. In rev-vdW-DF2's tests of this slab with Cl, CO and an adatom, a finer k-mesh than the energies' moved an energy of adsorption by up to 0.03 eV (2.3%), a wider cell (where the site was the same) by 0.04 eV (2.8%), and more held layers by 0.11 eV (7.6%), where the percentages are of those energies' mean size.", "method": "Plane-wave PAW DFT in our DFT code. rev-vdW-DF2 made the structures and vibrations, from starts that learned potentials proposed, and r²SCAN+rVV10, optB88-vdW and RPBE are single points on those structures. optB88-vdW is close kin to rev-vdW-DF2, so their agreement shows little, and RPBE has no dispersion, so it binds large fragments too weakly. A star marks what is adsorbed. Each fragment is alone in its cell on a clean face, where a film that grows is crowded and rough. Energies are electronic, with no zero-point energy unless they say so. The slab is Al48Sc16, with its lowest 32 atoms held, in a cell of 1.16 nm² by 25 Å, with a dipole correction. Its k-mesh is 2×2 shifted for structures and 3×3 shifted for energies, which are extrapolated from a Gaussian smearing of 0.2 eV. Each energy had a search for lower electronic states. rev-vdW-DF2's also tested for a magnet, and the other methods have spin only where it found one. Wavenumbers are with the slab held still, so by the reduced mass the stretch of a bond to one of its atoms is too low, by up to about half where that atom is much the lighter. Reactants and products are each at their lowest found, and apart, from runs that aren't among those timed here. Atoms count as bonded within 1.22 times the sum of their covalent radii plus 0.1 Å, and hollows of different stacking aren't told apart.", "search": "The learned potential PET-MAD began 18 scans and 40 guesses with the bonds half made, and refined the lowest, which it also tried at 24 other places. Another learned potential climbed from 32 copies of the lowest tops. DFT tried 4 of the lowest paths, and a lower one may exist. Moves between sites and conformers are taken to be faster than the step. One calculator jumped between all these structures, which is the likely cause of any warning on its trajectory's energy.", "known_errors": ["Against 15 barriers of small molecules on Ru, Rh, Ir and NiAl, derived from measurements (three are those of functionals that match molecular beams, one of them RPBE), the mean absolute error was 0.41 eV (46% of the mean size) in rev-vdW-DF2, 0.50 (55%) in r²SCAN+rVV10, 0.35 (39%) in optB88-vdW and 0.16 (18%) in RPBE. On average rev-vdW-DF2 put the 7 from the gas 0.56 eV (77%) too low, the 5 splittings on the surface 0.29 eV (31%) too low and the 3 recombinations 0.28 eV (22%) too high. In rev-vdW-DF2, 29 differences between them of over 0.2 eV (0.87 on average) were 58% off, and 86% had the right sign. So rev-vdW-DF2 missed our pass mark (0.2 eV and 25%, with differences under 50% off and 85% right in sign). RPBE met it. Trends between faces are barely tested. No measured case had a halogen, a precursor or a large ligand, or was on Mo or a silicide.", "In all 26 whole reactions that were checked against tabulated enthalpies (of metal halides, carbonyls and RuO₄), all four methods put the way from the gaseous precursor to the film too far uphill, by a mean 1.6 to 1.9 eV a molecule (47% to 57% of the mean size). Their spread doesn't show this error, and how it's shared among the steps is unknown.", "A random 162 steps were searched again on PET-MAD alone, about three times as hard and from another seed. In rev-vdW-DF2 its top was over 0.1 eV lower (about 14% of a typical barrier) in 24, and that much higher in 11. Only 10 of the lower ones were converged saddles that lead to the products, and those were at most 0.5 eV lower.", "As a test of the program alone, VASP made r²SCAN+rVV10 single points on the same structures for 1099 steps of smaller fragments without spin. Its barriers differed from our DFT code's by a mean 0.004 eV (0.6% of their mean size), and by at most 0.03."], "outcome": "The top is a saddle that was converged on DFT's forces, with a negative curvature along its mode. DFT relaxations from its two sides gave the structures before and after it. Those could stop at 0.05 eV/Å, so either may be a shelf and no true minimum.", "top_above_the_reactants_eV": {"rev-vdW-DF2": 0.08, "r²SCAN+rVV10": 0.04, "optB88-vdW": 0.09, "RPBE": -0.06, "range": "0.15 eV, of values near zero (0.05 eV without RPBE)"}, "reaction_energy_eV": {"rev-vdW-DF2": -0.18, "r²SCAN+rVV10": -0.33, "optB88-vdW": -0.16, "RPBE": -0.38, "range": "0.22 eV, 84% of their mean size (0.17 eV without RPBE)", "signs": "agree"}, "rates": {"about": "By transition-state theory, at kT/h over the highest in free energy of the top and the two sides, with no tunnelling, diffusion or count of equivalent paths. Where two fragments meet, a constant is per site, and is to be multiplied by both coverages. The adsorbate's atoms vibrate harmonically on a rigid slab, with imaginary modes and those under 50 cm⁻¹ raised to that, which understates the entropy of what is loosely bound.", "°C": [200, 300, 400], "forward": {"rev-vdW-DF2_zero_point_change_to_the_top_eV": -0.01, "rev-vdW-DF2_prefactor_over_the_top_at_300_°C_per_s": "2.3e+12", "log10_rate_constant_per_s": {"rev-vdW-DF2": [11.6, 11.7, 11.8], "r²SCAN+rVV10": [12.0, 12.1, 12.1], "optB88-vdW": [11.5, 11.7, 11.8], "RPBE": [13.0, 13.0, 12.9], "range": [1.5, 1.3, 1.1], "range_without_RPBE": [0.5, 0.4, 0.3]}}, "backward": {"rev-vdW-DF2_zero_point_change_to_the_top_eV": -0.01, "rev-vdW-DF2_prefactor_over_the_top_at_300_°C_per_s": "3.3e+12", "log10_rate_constant_per_s": {"rev-vdW-DF2": [9.8, 10.3, 10.6], "r²SCAN+rVV10": [8.7, 9.4, 9.9], "optB88-vdW": [9.9, 10.4, 10.7], "RPBE": [9.1, 9.8, 10.2], "range": [1.2, 1.0, 0.8], "range_without_RPBE": [1.2, 1.0, 0.8]}}}, "in_rev-vdW-DF2": {"apart": {"AlI2*": "Al to 2 Al and 1 Sc; I to 1 Sc (×2)", "AlI*": "Al to 3 Al", "I*": "I to 2 Al and 1 Sc"}, "along_the_path": {"before": {"eV_against_the_top_on_the_structures_mesh": -0.09, "parting_Al1–I2_Å": 2.66, "bonded": "Al to 2 Al and 1 Sc; I to 1 Sc"}, "top": {"eV_against_the_top_on_the_structures_mesh": 0.0, "parting_Al1–I2_Å": 3.06, "bonded": "Al to 3 Al and 1 Sc; I to 1 Sc"}, "after": {"eV_against_the_top_on_the_structures_mesh": -0.27, "parting_Al1–I2_Å": 4.42, "bonded": "Al to 3 Al; I to 2 Al and 1 Sc"}}, "at_the_top": {"bonds_to_the_slab_Å": {"Al1–Al(s)": [2.58, 2.62, 3.1], "Al1–Sc(s)": [3.16], "I2–Sc(s)": [2.88]}, "own_bonds_Å": {"Al1–I2": 3.06, "Al1–I3": 2.51}, "bader_charge_e": -0.74, "bader_charges_e": {"Al1": 0.55, "I2": -0.59, "I3": -0.69}, "work_function_eV": {"clean": 4.43, "with_it": 4.85}, "d_band_centre_of_the_bonded_atoms_when_clean_eV": 1.95, "largest_move_of_a_slab_atom_Å": 0.28, "wavenumbers_cm-1": "62i 15 21 27 41 91 117 164 386", "structure_Å": "Al1 0.00 0.00 1.88; I2 -2.89 -0.60 2.65; I3 0.97 0.37 4.17; Sc(s) -2.13 -1.35 -0.02; Al(s) 0.78 -1.51 -0.11; Al(s) -0.77 1.25 -0.24; Al(s) 2.19 1.11 -0.01"}}, "notes": ["In RPBE the top lies below the reactants or the products, so the barrier is only the rise to the higher of those."], "run_times": ["a search for a fragment's poses with the learned potential PET-MAD (67 atoms): 286 s on 16 vCPUs (AMD EPYC).", "a search for a step's saddles with the learned potential PET-MAD (67 atoms): 633 s on 16 vCPUs (AMD EPYC).", "rev-vdW-DF2 search for a saddle and its ends in our DFT code, with the learned potential PET-MAD choosing the steps, 2 runs (67 atoms): 342 to 539 s each on 16 vCPUs (AMD EPYC).", "rev-vdW-DF2 relaxation of a slab in our DFT code (64 atoms): 17 s on 16 vCPUs (AMD EPYC).", "rev-vdW-DF2 single point on a slab in our DFT code, with a search for lower electronic states, 3 runs (64 to 67 atoms): 14 to 162 s each on 16 vCPUs (AMD EPYC).", "r²SCAN+rVV10 single point on a slab in our DFT code, with a search for lower electronic states, 2 runs (64 to 67 atoms): 59 to 127 s each on 16 vCPUs (AMD EPYC).", "optB88-vdW single point on a slab in our DFT code, with a search for lower electronic states, 2 runs (64 to 67 atoms): 23 to 48 s each on 16 vCPUs (AMD EPYC).", "RPBE single point on a slab in our DFT code, with a search for lower electronic states, 2 runs (64 to 67 atoms): 12 to 27 s each on 16 vCPUs (AMD EPYC).", "searches for saddles and their ends with a learned potential, and not DFT (67 atoms): 11 s on one shared H100.", "rev-vdW-DF2 force constants of an adsorbate by finite differences in our DFT code (67 atoms): 225 s on 16 vCPUs (AMD EPYC)."]}